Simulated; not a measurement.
{"material": "amorphous Si₃₆Al₃₂Ti₂₅P₇ oxide", "nominal_atomic_percent": {"Al": 11.13, "O": 65.22, "P": 2.43, "Si": 12.52, "Ti": 8.7}, "how_its_cells_were_made": "The learned potential PET-MAD-S 1.6 cooled 6 melts of about 101 atoms (starting temperature 3900 to 4300 K) at 86 to 94 K/ps, with its pressure corrected to DFT's, to 45% of their starting temperature, and then to 300 K in a few ps. VASP, in r²SCAN+rVV10 without spin, then relaxed each glass's atoms and volume at 0 K. Springs kept the hot anions from pairing. So fast a quench leaves more disorder than a real glass has, and the composition may really crystallise or unmix.", "cell": "Number 1 of 6. One cell's values scatter about the glass's.", "atoms_in_the_cell": {"Al": 12, "O": 67, "P": 2, "Si": 13, "Ti": 9}, "structure": {"method": "A learned potential's quench, last relaxed in r²SCAN+rVV10 by our DFT code.", "cubic_cell_side_angstrom": 11.149, "positions_angstrom": {"Al": [[7.54, 10.4, 5.45], [2.75, 0.08, 0.44], [7.23, 4.47, 5.96], [1.7, 7.12, 7.96], [5.42, 6.97, 0.95], [2.81, 8.16, 5.66], [8.17, 2.09, 5.48], [1.65, 2.43, 6.99], [6.85, 9.85, 0.08], [7.82, 0.52, 2.67], [5.19, 10.98, 2.41], [8.56, 8.64, 7.56]], "O": [[4.31, 2.86, 3.6], [9.4, 1.31, 1.72], [3.92, 0.85, 1.6], [8.56, 9.75, 0.08], [11.13, 4.89, 6.06], [3.43, 2.97, 10.91], [2.02, 6.53, 6.24], [6.11, 0.99, 3.49], [10.04, 0.59, 10.23], [9.33, 9.64, 8.71], [10.84, 5.54, 2.84], [0.26, 9.76, 5.72], [11.0, 2.95, 10.07], [3.27, 10.06, 5.7], [6.78, 8.51, 7.4], [6.92, 5.89, 0.67], [1.69, 5.11, 10.88], [1.52, 1.24, 11.04], [0.02, 2.61, 3.75], [6.99, 6.1, 5.6], [4.6, 7.71, 5.29], [6.28, 4.55, 9.72], [1.87, 4.84, 4.15], [5.38, 6.12, 7.92], [10.75, 11.12, 3.54], [8.82, 9.28, 5.93], [4.93, 6.98, 2.63], [7.84, 0.71, 6.32], [6.21, 10.71, 9.76], [0.43, 7.77, 1.59], [11.09, 3.3, 1.28], [4.7, 1.28, 5.72], [0.17, 6.78, 8.65], [10.25, 8.0, 3.81], [8.78, 4.36, 0.7], [4.2, 4.0, 8.53], [11.12, 9.37, 10.68], [2.89, 6.31, 8.89], [5.87, 10.1, 5.52], [2.09, 7.77, 10.8], [8.88, 6.96, 7.72], [0.93, 11.0, 8.42], [2.36, 3.9, 6.5], [4.66, 9.55, 3.11], [4.16, 6.1, 0.1], [9.21, 6.4, 10.28], [8.84, 3.61, 6.14], [4.92, 1.63, 9.18], [5.69, 3.3, 1.3], [2.27, 2.26, 8.69], [3.72, 10.82, 10.15], [5.89, 8.5, 0.36], [2.64, 8.01, 3.91], [2.29, 3.49, 1.88], [8.73, 1.76, 3.88], [8.23, 10.36, 3.79], [1.99, 9.89, 1.14], [6.39, 3.92, 7.37], [4.58, 10.76, 7.81], [9.06, 6.97, 1.71], [2.19, 8.67, 7.31], [1.87, 0.97, 6.15], [7.88, 2.4, 10.8], [6.65, 3.05, 4.98], [11.05, 2.56, 7.34], [6.67, 11.02, 1.44], [9.74, 4.65, 8.37]], "P": [[5.57, 4.69, 8.39], [4.89, 0.05, 9.25]], "Si": [[4.22, 8.06, 3.56], [2.78, 6.33, 10.48], [10.21, 1.43, 3.21], [8.56, 6.01, 0.54], [10.48, 7.08, 2.5], [10.25, 3.93, 7.02], [3.68, 2.69, 9.35], [5.39, 2.08, 4.5], [9.74, 10.06, 10.2], [4.61, 10.84, 6.13], [9.83, 6.24, 8.77], [1.11, 8.72, 0.49], [1.59, 5.05, 5.72]], "Ti": [[1.54, 10.46, 6.72], [9.63, 2.53, 0.19], [1.39, 3.39, 0.08], [3.99, 2.77, 1.79], [0.76, 4.09, 2.94], [0.49, 1.18, 9.49], [6.93, 3.88, 0.16], [10.05, 9.64, 4.5], [5.97, 7.25, 6.52]]}}, "density": {"method": "The volume that VASP's r²SCAN+rVV10 gave after the learned potential's quench.", "known_error": "It was 4% from the measured density (root mean square) in 45 oxide glasses and dense films.", "g_per_cm3": 2.7}, "thermal_conductivity": {"method": "Calculated by the harmonic theory of Allen and Feldman, in r²SCAN+rVV10 without spin, by our plane-wave PAW DFT code. That relaxed the cell's atoms again at its volume, to 0.003 eV/Å, and found its force constants by perturbation theory, at 500 eV and Γ. They were interpolated to 4×4×4 wavevectors, with the long-ranged forces of the Born charges. A mode's diffusivity sums its couplings to the others by the heat flux, and we gave that sum's delta function a Gaussian's standard deviation of 1.4 meV, which is four spacings of the lower half of the modes. The modes have Bose–Einstein statistics, and the structure is frozen at every temperature. Anharmonicity, the long free paths of sound waves, any electrons' heat and a film's interfaces are left out.", "known_error": "It usually reads low, and it failed its check on films. For about 55 bulk oxide glasses at room temperature, it gave a median 0.8 of the measured value, and 0.65 to 1.1 for eight in ten. About a quarter of those were measured as diffusivities, which we multiplied by our own heat capacities. For 19 oxide and nitride films the median was 0.8 too, but that range was 0.5 to 1.6, and it predicted the changes between one laboratory's films no better than assuming none. In–Zn and In–Ga–Zn oxides read 0.45 to 0.75, and no oxide of Hf or Zr could be checked. Other temperatures are nearly unchecked, and the cold values can be much lower still, as Si₃N₄'s was at 100 K.", "cautions": ["Some of these results are doubtful; see the notes after them."], "at_300_k_w_per_m_k": 0.964, "along_x_y_and_z_at_300_k_w_per_m_k": [0.981, 0.959, 0.952], "by_temperature_w_per_m_k": {"100 K": 0.482, "150 K": 0.667, "200 K": 0.798, "250 K": 0.893, "300 K": 0.964, "400 K": 1.06, "500 K": 1.12, "600 K": 1.15}, "notes_on_the_results": {"cautions": ["In this cell, some interpolated modes away from Γ are imaginary, and are left out."]}}, "dielectric_response": {"method": "Perturbation theory in r²SCAN+rVV10 by our DFT code, on a shifted 2×2×2 mesh, with the ions' part from the harmonic modes at Γ. One soft mode can dominate that part in a cell.", "known_error": "These weren't themselves checked against measurements. In 356 oxide cells both constants were a median 2% above those of a method in VASP, whose static constant erred by about 25% against measured oxides. That one was 1.6 to 1.8 times too high for five of nine films with much La or Zr, and only 0.4 to 0.6 of the four highest measured constants, those of Nb₂O₅, SrTa₂O₆, LaLuO₃ and a bismuth borate.", "electronic_dielectric_constant": 2.89, "static_dielectric_constant": 7.62, "mean_born_charges_e": {"Al": 2.78, "O": -1.87, "P": 4.02, "Si": 3.41, "Ti": 4.4}}, "run_times": ["r²SCAN+rVV10 relaxation, perturbation theory with a field and Allen–Feldman sums in our DFT code (103 atoms): 512 s on 16 vCPUs (AMD EPYC)."]}